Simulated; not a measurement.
{"material": "amorphous Si₇₂B₂₈ oxynitride with 51% N", "nominal_atomic_percent": {"B": 11.28, "N": 30.45, "O": 29.26, "Si": 29.01}, "how_its_cells_were_made": "The learned potential PET-MAD-S 1.6 cooled 6 melts of about 101 atoms (starting temperature 3800 to 4400 K) at 110 to 120 K/ps, with its pressure corrected to DFT's, to 45% of their starting temperature, and then to 300 K in a few ps. VASP, in r²SCAN+rVV10 without spin, then relaxed each glass's atoms and volume at 0 K. Springs kept the hot anions from pairing. So fast a quench leaves more disorder than a real glass has, and the composition may really crystallise or unmix.", "caution": "Some of these results are doubtful; see the notes after them.", "cell": "Number 6 of 6. One cell's values scatter about the glass's.", "atoms_in_the_cell": {"B": 12, "N": 30, "O": 29, "Si": 28}, "structure": {"method": "A learned potential's quench, last relaxed in r²SCAN+rVV10 by our DFT code.", "cubic_cell_side_angstrom": 10.637, "positions_angstrom": {"B": [[8.96, 6.17, 9.19], [8.61, 1.73, 1.06], [3.68, 9.68, 9.3], [1.97, 5.23, 3.21], [6.89, 1.4, 3.02], [0.38, 5.38, 1.4], [10.36, 1.85, 6.53], [1.96, 8.12, 8.88], [7.16, 3.65, 1.88], [10.11, 8.3, 8.7], [4.84, 10.32, 2.45], [5.64, 9.56, 0.3]], "N": [[3.7, 10.6, 3.37], [8.86, 4.74, 8.86], [5.67, 6.29, 4.19], [2.49, 2.1, 2.07], [8.39, 6.86, 4.35], [2.65, 5.58, 4.21], [7.07, 1.56, 4.44], [0.86, 10.5, 3.11], [10.53, 0.54, 7.17], [2.38, 4.58, 6.82], [7.33, 4.43, 5.36], [8.98, 9.17, 8.36], [9.93, 9.21, 5.46], [0.76, 8.94, 8.78], [9.12, 2.67, 6.55], [7.58, 10.03, 6.33], [7.58, 2.27, 1.97], [7.12, 9.44, 0.26], [6.57, 1.99, 6.78], [0.39, 3.23, 8.21], [4.7, 9.31, 1.41], [2.9, 10.45, 8.32], [3.1, 8.47, 9.76], [7.58, 4.5, 0.81], [9.28, 2.51, 10.59], [7.12, 7.14, 1.79], [4.66, 0.15, 6.04], [0.28, 8.11, 3.51], [1.37, 4.72, 2.09], [4.17, 6.2, 6.47]], "O": [[6.04, 0.37, 2.55], [2.04, 7.12, 7.97], [0.76, 2.46, 5.8], [9.91, 8.88, 1.08], [3.72, 4.15, 0.81], [4.59, 3.9, 4.99], [7.35, 0.56, 8.94], [2.05, 9.92, 5.44], [6.29, 4.12, 2.86], [7.76, 6.95, 6.87], [10.16, 5.98, 0.79], [8.34, 9.2, 3.09], [6.45, 8.65, 8.39], [6.85, 3.06, 9.34], [8.94, 0.44, 1.27], [4.86, 1.55, 8.57], [9.69, 5.26, 6.38], [3.46, 5.41, 9.21], [1.96, 8.79, 1.44], [0.79, 0.96, 9.66], [2.85, 2.05, 7.07], [4.95, 10.0, 9.8], [3.8, 8.31, 4.63], [10.01, 6.94, 8.77], [5.87, 8.31, 5.84], [5.6, 5.93, 10.46], [3.47, 6.7, 1.06], [7.99, 6.74, 9.94], [1.33, 3.35, 10.58]], "Si": [[3.63, 9.9, 4.93], [8.43, 9.54, 1.45], [0.22, 2.48, 9.8], [7.06, 6.12, 0.5], [7.51, 9.6, 9.21], [0.74, 9.49, 4.56], [1.65, 3.1, 7.02], [6.39, 0.59, 5.81], [3.88, 0.9, 7.46], [0.53, 9.05, 2.11], [4.08, 5.55, 0.07], [1.1, 10.58, 8.42], [3.42, 4.94, 5.51], [7.64, 2.75, 5.71], [9.26, 10.03, 6.84], [4.81, 7.25, 5.32], [2.29, 0.73, 2.81], [5.92, 4.59, 4.35], [3.05, 5.88, 7.74], [2.31, 3.45, 1.21], [7.02, 6.83, 3.33], [8.16, 3.71, 10.05], [9.31, 8.29, 4.11], [9.65, 4.04, 7.5], [8.3, 5.85, 5.77], [7.04, 8.43, 6.91], [3.35, 8.3, 0.82], [6.44, 1.81, 8.45]]}}, "density": {"method": "The volume that VASP's r²SCAN+rVV10 gave after the learned potential's quench.", "known_error": "It was 4% from the measured density (root mean square) in 45 oxide glasses and dense films.", "g_per_cm3": 2.48}, "thermal_conductivity": {"method": "Calculated by the harmonic theory of Allen and Feldman, in r²SCAN+rVV10 without spin, by our plane-wave PAW DFT code. That relaxed the cell's atoms again at its volume, to 0.003 eV/Å, and found its force constants by perturbation theory, at 500 eV and Γ. They were interpolated to 4×4×4 wavevectors, with the long-ranged forces of the Born charges. A mode's diffusivity sums its couplings to the others by the heat flux, and we gave that sum's delta function a Gaussian's standard deviation of 1.8 meV, which is four spacings of the lower half of the modes. The modes have Bose–Einstein statistics, and the structure is frozen at every temperature. Anharmonicity, the long free paths of sound waves, any electrons' heat and a film's interfaces are left out.", "known_error": "It usually reads low, and it failed its check on films. For about 55 bulk oxide glasses at room temperature, it gave a median 0.8 of the measured value, and 0.65 to 1.1 for eight in ten. About a quarter of those were measured as diffusivities, which we multiplied by our own heat capacities. For 19 oxide and nitride films the median was 0.8 too, but that range was 0.5 to 1.6, and it predicted the changes between one laboratory's films no better than assuming none. In–Zn and In–Ga–Zn oxides read 0.45 to 0.75, and no oxide of Hf or Zr could be checked. Other temperatures are nearly unchecked, and the cold values can be much lower still, as Si₃N₄'s was at 100 K.", "at_300_k_w_per_m_k": 1.04, "along_x_y_and_z_at_300_k_w_per_m_k": [1.16, 1.03, 0.931], "by_temperature_w_per_m_k": {"100 K": 0.428, "150 K": 0.647, "200 K": 0.814, "250 K": 0.942, "300 K": 1.04, "400 K": 1.18, "500 K": 1.27, "600 K": 1.33}}, "dielectric_response": {"method": "Perturbation theory in r²SCAN+rVV10 by our DFT code, on a shifted 2×2×2 mesh, with the ions' part from the harmonic modes at Γ. One soft mode can dominate that part in a cell.", "known_error": "These weren't themselves checked against measurements. In 356 oxide cells both constants were a median 2% above those of a method in VASP, whose static constant erred by about 25% against measured oxides. That one was 1.6 to 1.8 times too high for five of nine films with much La or Zr, and only 0.4 to 0.6 of the four highest measured constants, those of Nb₂O₅, SrTa₂O₆, LaLuO₃ and a bismuth borate.", "electronic_dielectric_constant": 3.01, "static_dielectric_constant": 5.73, "mean_born_charges_e": {"B": 2.15, "N": -2.13, "O": -1.81, "Si": 3.23}}, "notes_on_the_results": {"caution": ["In this cell, as last relaxed in r²SCAN+rVV10 by our DFT code, boron has only two neighbours within 2 Å at 2 of 12 sites. The learned potential's fast quench often leaves such atoms, which a real glass needn't have. In r²SCAN+rVV10, cells with them typically have a harmonic mode at 1,800 to 2,100 cm⁻¹, which cells without them lack."]}, "run_times": ["r²SCAN+rVV10 relaxation, perturbation theory with a field and Allen–Feldman sums in our DFT code (99 atoms): 457 s on 16 vCPUs (AMD EPYC)."]}